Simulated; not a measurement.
{"formula": "Cu3VTe4", "space_group": "P-43m", "property": "Raman spectrum", "method": {"name": "harmonic modes at Γ, from force constants by displacements in r²SCAN+rVV10, and Born charges and Raman tensors by perturbation theory in r²SCAN, with Placzek's formula for a powder's areas at 532 nm and 300 K, off resonance", "program": "The DFT code, with our own scripts for the modes, their symmetries and their areas", "known_error": "In our tests on 40 insulators, half of 110 measured Raman lines were met within 1.4%, and nine in ten within 7%; the line of largest area was the one that is measured strongest in 8 of 10 crystals (whose spectra we took from memory), and no efficiency was set against a measured one."}, "notes": ["Strongest means of largest area. Widths aren't calculated, and a narrow line may stand taller.", "Only a few kinds of bond are examined in naming a mode's motion, so it may also stretch others.", "Polar modes are given at their transverse frequencies, with only the Raman area that is scattered within about 15 cm⁻¹ of those. Their longitudinal and oblique waves scatter at other frequencies, and are left out of the lines, the total and the shares.", "Copper's filled 3d levels lie too high in r²SCAN, which often makes the gap far too narrow, so the electrons' response may be several times too large.", "Stability away from Γ wasn't calculated.", "The values leave out spin–orbit coupling.", "The remaining notes are on the crystal's structure and ground state.", "r²SCAN+rVV10 puts Cu's and Ag's filled d levels too high, so such a compound's gap is typically 0.6 to 1.1 eV too narrow, and can close."], "caution": "Some of these results are doubtful; see the notes after them.", "structure": {"cell": {"a": 5.846}, "sites": [["Cu", "3c", 0, 0.5, 0.5], ["V", "1b", 0.5, 0.5, 0.5], ["Te", "4e", 0.2467, 0.2467, 0.2467]], "relaxed_in": "r²SCAN+rVV10", "starting_structure": "a calculated one from the Materials Project"}, "values": {"lines_allowed_by_symmetry": 6, "strongest_line_cm-1": 166, "strongest_line_percent_of_area": 69, "strongest_line_efficiency_1e-9_per_cm_per_sr": 27000, "total_efficiency_1e-9_per_cm_per_sr": 39000, "lines": [{"frequency_cm-1": 98, "symmetry": "T2", "area_percent_of_strongest": 12, "kinetic_energy_and_motion": "Te 73%, Cu 22%"}, {"frequency_cm-1": 147, "symmetry": "E", "area_percent_of_strongest": 25, "kinetic_energy_and_motion": "Te 100%"}, {"frequency_cm-1": 165, "symmetry": "T2", "area_percent_of_strongest": 6, "kinetic_energy_and_motion": "Cu 81%; stretches Cu–Te"}, {"frequency_cm-1": 166, "symmetry": "A1", "area_percent_of_strongest": 100, "kinetic_energy_and_motion": "Te 100%"}, {"frequency_cm-1": 191, "symmetry": "T2", "area_percent_of_strongest": "<1", "kinetic_energy_and_motion": "Cu 68%, Te 32%; stretches Cu–Te"}, {"frequency_cm-1": 294, "symmetry": "T2", "area_percent_of_strongest": 2, "kinetic_energy_and_motion": "V 79%, Te 17%; stretches V–Te"}], "optical_modes_by_where_symmetry_allows_them": {"Raman": "A1 + E", "Raman and infrared": "4T2", "neither Raman nor infrared": "2T1"}, "mean_electronic_permittivity": 10.67}, "ground_state": {"method": "r²SCAN+rVV10", "program": "dft", "energy_above_hull_meV_per_atom": 0, "magnetic_order": "none"}, "notes_on_the_results": {"notes": ["In the vibration at 166 cm⁻¹, with the largest move of an atom taken as 0.1 Å, the first-order changes of length include +0.03 Å for Cu–Te (2.54 Å long) and +0.10 Å for V–Te (2.56 Å long).", "With a least direct gap of only 1.00 eV in r²SCAN+rVV10, the Raman strengths are rough, and in our test a gap of 1.2 eV gave ZnO the wrong strongest line. They grow fast as a gap narrows, so any error in the gap shows in them, and a laser of 2.33 eV that is near the real gap, or above it, gives other strengths, by resonance."]}, "run_times": {"this_property": ["r²SCAN+rVV10 finite-difference Γ-point phonons with their ground state (8 atoms, 108 k-points): 79 s on 4 vCPUs (Intel Xeon 6975P-C).", "r²SCAN DFPT permittivity and Born charges with their ground state (8 atoms, 108 k-points, further k-points of its own for the field's response): 46 s on 4 vCPUs (Intel Xeon 6975P-C).", "r²SCAN DFPT Raman tensors and χ⁽²⁾ with their ground state (8 atoms, 4×4×4 k-mesh, 7×7×7 k-mesh for the density and further k-points of its own for the field's response): 49 s on 16 vCPUs (AMD EPYC).", "Together these used 21 vCPU-minutes."]}}